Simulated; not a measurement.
{"formula": "La2Mg15Ag2", "space_group": "R-3m", "property": "orbital make-up of the electronic states", "method": {"name": "r²SCAN, with Löwdin's projections of the states", "program": "our DFT code", "known_error": "In our tests on 61 crystals, our DFT code and VASP agreed within 0.05 eV on a centre and 1 point on a share nine times in ten, but another choice of orbitals often changes a share by 10 to 60% of itself, and typically moves a centre by 0.1 eV, or by 0.3 for an early metal's d and 0.7 for a metal's p."}, "notes": ["Our DFT code projects the states on free atoms' orbitals, made orthogonal by Löwdin's method, and our own script averages over energy, so counts and shares are approximate.", "A shell's centre is the mean energy of the middle 80% of its filled states, over all its element's atoms, and its marks are the means around their 10% and 90% points. Its count includes its share of the bonds, so a formally empty shell has one too.", "Energies are from the Fermi level, and states are counted down to −12 eV, or −17 for La 5d. A shell may have gaps between its marks, so its centre is a mean and needn't be a level. Weight in a distant band can pull a mark far out, and the centre too.", "Densities of states are of both spins, and are converged to about 5%, except beside narrow peaks and in dips. Those at the Fermi level are averaged over about 0.1 eV, so beside a steep edge they take in its tail.", "The d shell of La is wide enough to take in part of the neighbours' states, so its weight in the filled states and at the Fermi level can be too high.", "The f shell of La is empty in the free atom, so its count is mixed in from other states, and its weight in the filled states and at the Fermi level depends much on the projection."], "caution": "Some of these results are doubtful; see the notes after them.", "structure": {"cell": {"a": 10.191, "c": 15.085}, "sites": [["La", "6c", 0, 0, 0.3306], ["Mg", "9d", 0.5, 0, 0.5], ["Mg", "18f", 0.2932, 0, 0], ["Mg", "18h", 0.1661, 0.8339, 0.4861], ["Ag", "6c", 0, 0, 0.0991]], "relaxed_in": "r²SCAN", "starting_structure": "a calculated one from the Alexandria database"}, "values": {"filled_shells": {"La 5d": {"electrons_per_atom": 3.0, "centre_eV": -1.18, "lower_mark_eV": -3.4, "upper_mark_eV": -0.2}, "La 4f": {"electrons_per_atom": 0.1, "centre_eV": -0.85, "lower_mark_eV": -2.7, "upper_mark_eV": -0.1}, "Ag 4d": {"electrons_per_atom": 9.9, "centre_eV": -4.69, "lower_mark_eV": -5.0, "upper_mark_eV": -4.0}}, "states_at_the_fermi_level_per_eV_per_atom": 0.52, "mean_states_per_eV_per_atom_in_ranges_from_the_fermi_level": {"−1.5 to 0 eV": 0.51, "−0.3 to 0 eV": 0.54, "0 to 0.3 eV": 0.43, "0 to 1.5 eV": 0.49}, "shares_at_the_fermi_level_percent": {"La 5d": 33, "La 4f": 2, "Ag 4d": 1, "the rest": 65}, "states_at_the_fermi_level_per_eV_per_atom_of_its_element": {"La 5d": 1.59, "La 4f": 0.11, "Ag 4d": 0.028}}, "ground_state": {"method": "r²SCAN", "program": "our DFT code", "energy_above_hull_meV_per_atom": 53, "magnetic_order": "none"}, "notes_on_the_results": {"notes": ["Within 1.5 eV of the Fermi level the density of states, per eV and atom and averaged over about 0.1 eV, is highest (1.31) at the upper end of that range. Within 1.5 eV of the Fermi level it is lowest (0.31) at +0.35 eV.", "The rest of the states lies in shells that aren't named, such as most elements' outer s, or in no orbital, as between the atoms. At the Fermi level it is so large that the named shells are a poor description. Most metals' empty p shells aren't projected on, so their neighbours' counts and shares take in part of that weight."]}, "run_times": {"this_property": ["Our DFT code, r²SCAN single point with density of states (19 atoms, 5×5×5 k-mesh, 9×9×9 k-mesh for the density of states): 44 s on 16 vCPUs (AMD EPYC)."]}}